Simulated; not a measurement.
{"formula": "HfTaMnFe", "space_group": "P4mm", "property": "orbital make-up of the electronic states", "method": {"name": "r²SCAN, with Löwdin's projections of the states", "program": "our DFT code", "known_error": "In our tests on 61 crystals, our DFT code and VASP agreed within 0.05 eV on a centre and 1 point on a share nine times in ten, but another choice of orbitals often changes a share by 10 to 60% of itself, and typically moves a centre by 0.1 eV, or by 0.3 for an early metal's d and 0.7 for a metal's p."}, "notes": ["Our DFT code projects the states on free atoms' orbitals, made orthogonal by Löwdin's method, and our own script averages over energy, so counts and shares are approximate.", "A shell's centre is the mean energy of the middle 80% of its filled states, over all its element's atoms, and its marks are the means around their 10% and 90% points. Its count includes its share of the bonds, so a formally empty shell has one too.", "Energies are from the Fermi level, and states are counted down to −12 eV, or −17 for Hf 5d and Ta 5d. A shell may have gaps between its marks, so its centre is a mean and needn't be a level. Weight in a distant band can pull a mark far out, and the centre too.", "Densities of states are of both spins, and are converged to about 5%, except beside narrow peaks and in dips. Those at the Fermi level are averaged over about 0.1 eV, so beside a steep edge they take in its tail.", "The rest of the states lies in shells that aren't named, such as most elements' outer s, or in no orbital, as between the atoms. Most metals' empty p shells aren't projected on, so their neighbours' counts and shares take in part of that weight.", "These states are calculated without spin–orbit coupling, which would split Hf 5d and Ta 5d.", "The remaining notes are on the crystal's structure and ground state.", "r²SCAN puts the magnetic metals Cr, Fe and Co too low in energy beside many of their compounds, so one that has been made can seem unstable, most of all where that element is among its competing phases.", "r²SCAN can give a metal moments that are too large, or that the real one lacks, and can choose the wrong order."], "values": {"filled_shells": {"Hf 5d": {"electrons_per_atom": 3.2, "centre_eV": -2.3, "lower_mark_eV": -4.2, "upper_mark_eV": -0.8}, "Ta 5d": {"electrons_per_atom": 4.0, "centre_eV": -2.65, "lower_mark_eV": -4.3, "upper_mark_eV": -1.1}, "Mn 3d": {"electrons_per_atom": 6.0, "centre_eV": -1.48, "lower_mark_eV": -3.2, "upper_mark_eV": -0.5}, "Fe 3d": {"electrons_per_atom": 6.9, "centre_eV": -1.77, "lower_mark_eV": -3.4, "upper_mark_eV": -0.6}}, "states_at_the_fermi_level_per_eV_per_atom": 0.25, "mean_states_per_eV_per_atom_in_ranges_from_the_fermi_level": {"−1.5 to 0 eV": 1.47, "−0.3 to 0 eV": 0.5, "0 to 0.3 eV": 0.24, "0 to 1.5 eV": 0.56}, "shares_at_the_fermi_level_percent": {"Fe 3d": 29, "Mn 3d": 18, "Hf 5d": 16, "Ta 5d": 15, "the rest": 23}, "states_at_the_fermi_level_per_eV_per_atom_of_its_element": {"Hf 5d": 0.16, "Ta 5d": 0.14, "Mn 3d": 0.18, "Fe 3d": 0.28}}, "structure": {"cell": {"a": 3.092, "c": 6.172}, "sites": [["Hf", "1a", 0, 0, 0], ["Ta", "1a", 0, 0, 0.497], ["Mn", "1b", 0.5, 0.5, 0.2624], ["Fe", "1b", 0.5, 0.5, 0.7387]], "relaxed_in": "r²SCAN", "starting_structure": "a calculated one from the Alexandria database"}, "ground_state": {"method": "r²SCAN", "program": "our DFT code", "energy_above_hull_meV_per_atom": 82, "magnetic_order": "antiferromagnetic"}, "notes_on_the_results": {"notes": ["Within 1.5 eV of the Fermi level the density of states, per eV and atom and averaged over about 0.1 eV, is highest (2.29) at −1.05 eV. It stays above half of that from −2.48 to −0.58 eV, which reaches beyond those 1.5 eV. Within 1.5 eV of the Fermi level it is lowest (0.22) at +0.20 eV."]}, "run_times": {"this_property": ["Our DFT code, r²SCAN single point with density of states (8 atoms, 363 k-points, 2,646-point k-mesh for the density of states, spin-polarised): 49 s on 16 vCPUs (AMD EPYC)."]}}